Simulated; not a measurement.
{"formula": "Ca2AgSn2", "space_group": "C2/m", "property": "relaxed structure and formation energy", "method": {"name": "r²SCAN", "program": "dft", "known_error": "On alloys and other crystals with few anions or none in our tests, it missed measured formation enthalpies by 0.05 eV per atom and volumes by 1.5% on average. Its competing phases and elements may have used one too. Put on one zero, their energies agreed within 0.13 meV per atom in nine of ten, but about one magnetic run in fifty ended in another state."}, "notes": ["A learned potential took the relaxation's first steps, and DFT finished it. No distortion of lower symmetry was looked for, except any that an order of spins or orbitals brings, so the crystal may be unstable against one.", "The values with spin–orbit coupling rest on a further run, with no atom moved. All the others leave it out.", "The hull is built from a list of measured and predicted phases of these elements, in the same method. Most of those were relaxed by a learned potential and then loosely by DFT, which in a few left the potential's cell as it was.", "In our tests the cohesive energies of 22 transition metals missed by 0.4 eV per atom on average, and a compound carries its elements' errors in proportion.", "The states at the Fermi level are averaged over about 0.1 eV.", "A label such as Ca1 counts that element's sites, in the structure's order.", "The formation energy is relative to fcc Ca, fcc Ag and grey Sn.", "Our list of phases has no other structure of this formula, so none was compared.", "r²SCAN puts grey tin, the reference for Sn, about 0.1 eV per atom too far below white tin, the metal (against the real difference in Mehl et al., arXiv:2010.07168). So a metal's formation energy can be about 0.1 eV too high for each Sn atom, as our fit to measured intermetallics also finds, with a wide scatter. That changes its energy above the hull only where elemental Sn is a competing phase."], "values": {"formation_energy_eV_per_atom": -0.63, "energy_above_hull_meV_per_atom": 10, "cohesive_energy_eV_per_atom": 3.34, "band_gap_eV": 0.0, "states_at_fermi_level_per_eV_per_atom": 0.33, "unenhanced_sommerfeld_coefficient_mJ_per_K2_per_mol_of_atoms": 0.77, "density_g_per_cm3": 5.23, "volume_Å3_per_atom": 27.03, "magnetic_order": "none", "formation_energy_with_spin_orbit_eV_per_atom": -0.632, "band_gap_with_spin_orbit_eV": 0.0, "states_at_fermi_level_with_spin_orbit_per_eV_per_atom": 0.33, "dimensions_of_bonding": 3, "is_polar": false, "nearest_neighbours_Å": {"Ag–Sn": 2.76, "Ca–Sn": 3.28}, "neighbours": {"Ca1": "7 Sn at 3.29 to 3.52 Å, 4 Ag (2 at 3.29, 1 at 3.41 and 1 at 3.49 Å) and 1 Ca at 3.82 Å", "Ca2": "6 Sn (1 at 3.28, 3 at 3.31 and 2 at 3.38 Å), 2 Ag at 3.46 Å and 6 Ca at 3.72 to 4.21 Å", "Ag": "4 Sn (2 at 2.76, 1 at 2.81 and 1 at 3.02 Å) and 6 Ca at 3.29 to 3.49 Å", "Sn1": "3 Ag (2 at 2.76 and 1 at 3.02 Å), 1 Sn at 2.87 Å and 6 Ca at 3.31 to 3.52 Å", "Sn2": "1 Ag at 2.81 Å, 1 Sn at 2.92 Å (Ag–Sn–Sn 108°) and 7 Ca at 3.28 to 3.38 Å"}, "lowest_mixture_of_other_formulas": [{"formula": "Ca3AgSn3", "space_group": "C2/m", "share_of_atoms": 0.7, "formation_energy_eV_per_atom": -0.672, "structure_is_from": "Alexandria"}, {"formula": "CaAgSn", "space_group": "P-6m2", "share_of_atoms": 0.3, "formation_energy_eV_per_atom": -0.564, "structure_is_by_analogy": true}], "energy_above_that_mixture_meV_per_atom": 10}, "structure": {"cell": {"a": 11.369, "b": 4.74, "c": 11.274, "beta": 117.15}, "sites": [["Ca", "4i", 0.016, 0, 0.3334], ["Ca", "4i", 0.1821, 0, 0.1056], ["Ag", "4i", 0.2785, 0, 0.6554], ["Sn", "4i", 0.358, 0, 0.434], ["Sn", "4i", 0.475, 0, 0.1161]], "relaxed_in": "r²SCAN", "before_relaxation": {"source": "a calculated one from the Alexandria database", "space_group": "C2/m", "cell": {"a": 11.412, "b": 4.764, "c": 11.285, "beta": 116.8}, "sites": [["Ca", "4i", 0.0144, 0, 0.3328], ["Ca", "4i", 0.1812, 0, 0.1052], ["Ag", "4i", 0.2797, 0, 0.6574], ["Sn", "4i", 0.3575, 0, 0.4343], ["Sn", "4i", 0.4727, 0, 0.1161]]}}, "notes_on_the_results": {"notes": ["The relaxed crystal is itself among the listed phases, one from Alexandria.", "No moments survive from a start with parallel spins."]}, "run_times": {"relaxation_and_ground_state": ["The learned potential PET-MAD, first guess at the structure, which DFT may not use (10 atoms): 12 s on 4 vCPUs (AMD EPYC).", "r²SCAN single point, 2 runs (10 atoms): 17 s (40 k-points, spin-polarised) and 17 s (128 k-points, light settings) on 4 vCPUs (AMD EPYC).", "r²SCAN single point, 2 runs (10 atoms): 12 s (128 k-points, spin-polarised, light settings) and 17 s (450 k-points) on 16 vCPUs (AMD EPYC).", "r²SCAN relaxation (10 atoms, 192 k-points, 5 steps): 17 s on 16 vCPUs (AMD EPYC).", "r²SCAN single point with band energies (10 atoms, 196 k-points, bands at 278 k-points): 21 s on 16 vCPUs (AMD EPYC).", "r²SCAN single point with density of states (10 atoms, 100 k-points, 800-point k-mesh for the density of states): 19 s on 16 vCPUs (AMD EPYC).", "r²SCAN+SOC single point with density of states (10 atoms, 100 k-points, 800-point k-mesh for the density of states): 60 s on 16 vCPUs (AMD EPYC).", "Together these used 42 vCPU-minutes."]}}